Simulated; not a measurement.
{"formula": "TlGaTe2", "space_group": "I4/mcm", "property": "sound speeds, the Debye temperature, and rough estimates of the thermal conductivity", "method": {"name": "Christoffel's equation for sound, starting from the crystal as relaxed in AM05", "program": "VASP 6.6.1", "run_in": "AM05", "by_quantity": ["Debye temperature, longitudinal speed of sound, transverse speed of sound: AM05, from the elastic constants"], "in_general": "The elastic constants, from strained cells in the ground state's own method, give the speeds and the Debye temperature. Cahill's model gives the conductivity of a glass, and Slack's formula a rough one for the crystal, with no scattering calculated and the anharmonicity guessed from Poisson's ratio. In our test on 51 measured crystals, with r²SCAN's elastic constants, Slack's was typically off by a factor of 2.6, either way. The ground state's own program gives the stresses. Our own scripts fit the elastic constants to them, and apply the published formulas."}, "structure": {"cell": {"a": 8.438, "c": 6.804}, "sites": [["Tl", "4a", 0, 0, 0.25], ["Ga", "4b", 0, 0.5, 0.25], ["Te", "8h", 0.1708, 0.6708, 0]], "relaxed_in": "AM05", "starting_structure": "a measured one from the Crystallography Open Database"}, "values": {"longitudinal_sound_speed_of_a_polycrystal_in_km/s": 2.42, "shear_sound_speed_of_a_polycrystal_in_km/s": 1.4, "Debye_mean_of_the_sound_speeds_in_km/s": 1.53, "highest_sound_speed_in_any_direction_in_km/s": 2.95, "lowest_sound_speed_in_any_direction_in_km/s": 1.17, "acoustic_impedance_of_a_polycrystal_in_MRayl": 17.6, "Debye_temperature_from_the_elastic_constants_in_K": 146, "least_lattice_thermal_conductivity_at_300_K_by_Cahill's_model_in_W/(m_K)": 0.29, "lattice_thermal_conductivity_at_300_K_by_Slack's_formula_in_W/(m_K)": 1.5}, "notes_on_the_results": {"notes": ["Sound, from the elastic constants by VASP's AM05: in a polycrystal 2.42 km/s lengthwise and 1.40 in shear, from a bulk modulus of 23.8 GPa, a shear modulus of 14.1 GPa and a density of 7.26 g/cm³. Its acoustic impedance is 17.6 MRayl.", "The three waves' speeds in km/s are 2.22, 1.45 and 1.28 along a; 2.95, 1.45 and 1.45 along c. Over all directions they range from 1.17 to 2.95.", "Debye temperature: 146 K, from a mean speed of 1.53 km/s, which is over the single crystal's directions and weights the slowest waves most.", "Cahill's model gives 0.29 W/(m K) at 300 K for the conductivity that its lattice would have as a glass, which is roughly the least that it could have.", "Slack's formula gives 1.5 W/(m K) at 300 K, for 8 atoms in the primitive cell and a Grüneisen parameter of 1.51, which is only guessed from Poisson's ratio, 0.25. No scattering of phonons was calculated."]}, "run_times": {"this_calculation": ["The learned potential PET-OMat, finite-difference Hessian to precondition DFT's relaxation, 4 runs (8 atoms): 13 s each on 4 vCPUs (AMD EPYC), summing to 52 s.", "VASP, AM05 relaxation in a fixed cell for the elastic constants, 4 runs (8 atoms, 10×10×10 k-mesh, 3 steps): 5.2 to 15 min each on 16 vCPUs, summing to 43 min.", "Together these used 11 vCPU-hours."]}}